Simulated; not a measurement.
{"material": "amorphous Ge₂₅In₁₄Se₃₂Te₂₉", "family": "infrared chalcogenide glasses", "design": {"base": "Se", "second": "Ge", "second_percent": 25, "third": "Te", "third_percent": 29, "fourth": "In", "fourth_percent": 14}, "nominal_atomic_percent": {"Ge": 25.0, "In": 14.0, "Se": 32.0, "Te": 29.0}, "method": "One cell of this glass, which learned potentials quenched from the melt and DFT then relaxed. One cell's values scatter about the glass's. The melts were cooled under a load, which was chosen to bring six trial glasses near their measured densities. So fast a quench leaves more disorder than a real glass has, and the composition may really crystallise or unmix. VASP then calculated the cells in r²SCAN+rVV10 at one k-point, without spin. A cell counts as relaxed if no force is over 0.15 eV/Å. A learned potential proposes how the ions follow a strain or a field, and directions in which it slides are pinned. That can leave one cell's modulus a fifth too high. The moduli are Voigt's averages, an upper bound. Neighbours are counted within 0.4 Å of the sum of their covalent radii but not across four-membered rings, and their means are over the atoms. The mean bond length averages each kind of bond's median. The formation energy is from the elements' crystals and molecules, whose runs had their own cutoff and k-meshes, with no correction. The electrons' responses are plain r²SCAN's. The spectrum is of independent electrons on a finer mesh, with the empty bands raised by HSE06's shift. Tauc's line is fitted where α is 100,000 to 400,000 per cm. The index is at 1550 nm, from that spectrum alone. The index leaves out the defects' absorption, below the Tauc gap or under 0.25 eV in r²SCAN. A nearly gapless cell's index can be a fifth from the others'.", "check_against_measurements": {"summary": "Against measurements on chalcogenide films and glasses, this method's mean error, and its root-mean-square error in a change, were: density 3% low and 4% (32 cases, and 1 with no value); Young's modulus 14% low and 20% (32 cases); index 7% high and 11% (18 cases); dielectric constant κ 4% high and 24% (8 cases, and 2 with no value); Tauc gap 22% low and 29% (27 cases). Over amorphous materials of all sorts, they were 1% high and 2% for 50 bond lengths, and 1% high and 13% for 53 coordination numbers. Between like materials the Tauc gap did no better than predicting no change. There were too few cases to judge dielectric constant κ. No formation energy or thermal conductivity was compared.", "properties": {"density": {"bar": "met", "least_change_taken_as_resolved": "10%"}, "Young's modulus": {"bar": "missed, with an error in a change of 20%, against a bar of 13% and 44% for predicting no change", "least_change_taken_as_resolved": "22%"}, "refractive index": {"bar": "missed, with an error in a change of 11%, against a bar of 3.5% and 22% for predicting no change", "least_change_taken_as_resolved": "13%"}, "mean bond length": {"bar": "missed, with an error in a change of 2.7% among films, against a bar of 2% and 22% for predicting no change", "least_change_taken_as_resolved": "4%"}, "mean coordination number": {"bar": "missed, with an error in a change of 13% (15% among films), against a bar of 10% and 69% for predicting no change", "least_change_taken_as_resolved": "17%"}}, "failed": {"Tauc gap, between like materials": "an error in a change of 29%, against a bar of 9% and 24% for predicting no change"}}, "atoms_in_the_cell": {"Ge": 25, "In": 14, "Se": 32, "Te": 29}, "density_g_per_cm3": 5.37, "youngs_modulus_gpa": 31.105, "mean_coordination": 3.04, "mean_bond_length_angstrom": 2.646, "formation_energy_ev_per_atom": -0.22, "bulk_modulus_gpa": 22.04, "shear_modulus_gpa": 12.297, "failures": [], "structure_from_the_learned_potential": {"cubic_cell_side_angstrom": 14.35, "positions_angstrom": {"Ge": [[1.568, 2.324, 10.785], [13.925, 10.094, 8.768], [5.492, 2.07, 11.935], [4.733, 7.92, 1.952], [14.322, 13.722, 9.001], [2.547, 0.877, 7.3], [3.953, 13.85, 0.172], [7.398, 8.085, 13.653], [11.337, 13.652, 3.784], [4.166, 13.955, 9.919], [12.012, 0.284, 12.315], [0.298, 10.719, 11.033], [8.813, 12.89, 12.466], [5.337, 6.896, 7.195], [13.612, 0.032, 5.194], [9.468, 14.348, 9.419], [5.689, 5.614, 3.552], [11.746, 10.149, 3.215], [9.703, 5.376, 12.537], [7.484, 4.511, 13.377], [2.82, 8.854, 9.444], [7.627, 7.83, 7.078], [9.924, 0.392, 5.452], [12.163, 12.395, 13.501], [2.878, 13.867, 3.406]], "In": [[8.497, 3.693, 6.433], [11.816, 6.688, 1.312], [13.299, 5.986, 9.644], [1.101, 6.808, 1.085], [13.426, 4.513, 13.209], [6.084, 11.199, 8.112], [5.298, 10.659, 13.109], [9.0, 10.712, 5.779], [2.239, 6.782, 5.171], [13.613, 0.805, 1.478], [6.043, 14.089, 6.119], [11.57, 3.305, 3.891], [10.256, 7.063, 4.37], [3.328, 4.409, 0.036]], "Se": [[5.585, 4.607, 11.936], [0.827, 4.211, 0.972], [6.164, 11.554, 5.542], [14.157, 1.997, 3.779], [4.268, 10.712, 9.877], [7.796, 8.393, 4.791], [2.207, 0.748, 1.509], [11.043, 2.313, 6.382], [6.465, 12.992, 12.657], [6.591, 9.657, 0.947], [9.666, 12.112, 10.422], [3.129, 2.186, 12.813], [13.702, 1.665, 13.293], [6.396, 13.796, 8.73], [12.723, 5.752, 3.609], [13.468, 7.287, 13.769], [8.249, 9.731, 8.393], [9.512, 13.144, 7.144], [2.883, 13.019, 7.966], [0.22, 1.303, 7.354], [3.413, 7.116, 14.214], [9.774, 11.785, 3.369], [4.233, 8.369, 5.727], [7.191, 6.147, 0.703], [10.156, 8.478, 2.074], [1.604, 8.761, 11.487], [9.148, 4.708, 4.01], [9.943, 11.807, 14.23], [1.421, 9.22, 7.551], [12.589, 10.46, 12.202], [6.007, 8.53, 11.82], [3.267, 5.309, 3.249]], "Te": [[7.589, 5.407, 9.841], [7.002, 2.161, 0.18], [1.088, 12.491, 4.64], [10.813, 4.294, 0.358], [7.993, 2.722, 9.162], [1.158, 5.028, 11.169], [11.382, 4.235, 10.92], [5.593, 4.516, 6.185], [9.801, 7.979, 12.608], [10.721, 1.21, 2.032], [12.899, 12.031, 7.465], [1.455, 4.636, 6.709], [5.118, 3.259, 1.966], [5.014, 12.733, 2.444], [9.517, 1.094, 12.521], [1.516, 12.866, 11.786], [11.514, 9.128, 5.837], [13.607, 12.366, 1.276], [12.141, 0.867, 9.78], [3.078, 10.031, 2.752], [2.652, 11.455, 13.975], [13.18, 5.244, 7.0], [7.647, 1.409, 4.588], [3.999, 6.565, 9.376], [3.802, 1.396, 5.082], [3.78, 2.365, 9.086], [12.082, 8.473, 9.611], [0.739, 8.43, 3.344], [9.489, 6.163, 7.854]]}}, "structure_relaxed_by_dft": {"cubic_cell_side_angstrom": 14.397, "positions_angstrom": {"Ge": [[1.631, 2.264, 10.86], [13.94, 10.133, 8.78], [5.546, 2.114, 11.974], [4.773, 8.032, 1.952], [14.319, 13.745, 9.069], [2.58, 0.835, 7.382], [3.931, 13.928, 0.164], [7.427, 8.13, 13.747], [11.41, 13.669, 3.8], [4.094, 13.718, 9.931], [12.077, 0.304, 12.39], [0.236, 10.722, 11.039], [8.792, 12.945, 12.467], [5.363, 6.901, 7.186], [13.587, 0.069, 5.307], [9.584, 0.034, 9.46], [5.673, 5.684, 3.519], [11.816, 10.17, 3.234], [9.754, 5.46, 12.575], [7.533, 4.583, 13.425], [2.813, 8.9, 9.429], [7.665, 7.83, 7.101], [9.934, 0.346, 5.464], [12.196, 12.423, 13.525], [2.822, 13.905, 3.445]], "In": [[8.505, 3.697, 6.461], [11.898, 6.718, 1.316], [13.497, 6.098, 9.697], [1.136, 6.851, 1.111], [13.483, 4.548, 13.268], [6.122, 11.233, 8.118], [5.273, 10.692, 13.054], [9.083, 10.732, 5.805], [2.237, 6.812, 5.219], [13.652, 0.792, 1.543], [6.085, 14.089, 6.133], [11.598, 3.301, 3.928], [10.331, 7.058, 4.372], [3.347, 4.448, 0.084]], "Se": [[5.629, 4.676, 11.972], [0.82, 4.24, 0.994], [6.158, 11.55, 5.53], [14.163, 2.023, 3.851], [4.293, 10.757, 9.94], [7.87, 8.414, 4.813], [2.189, 0.766, 1.54], [11.014, 2.272, 6.429], [6.428, 13.059, 12.591], [6.558, 9.749, 0.931], [9.638, 12.15, 10.432], [3.19, 2.2, 12.925], [13.754, 1.678, 13.399], [6.368, 13.81, 8.763], [12.78, 5.766, 3.623], [13.553, 7.342, 13.807], [8.279, 9.747, 8.423], [9.334, 13.182, 7.147], [2.839, 12.971, 7.879], [0.285, 1.354, 7.564], [3.446, 7.15, 14.262], [9.837, 11.802, 3.392], [4.281, 8.399, 5.727], [7.263, 6.191, 0.762], [10.209, 8.517, 2.081], [1.574, 8.761, 11.471], [9.203, 4.702, 4.016], [9.947, 11.864, 14.234], [1.397, 9.267, 7.54], [12.527, 10.521, 12.142], [6.04, 8.488, 11.89], [3.26, 5.302, 3.276]], "Te": [[7.634, 5.425, 9.853], [7.103, 2.221, 0.203], [1.031, 12.528, 4.686], [10.854, 4.327, 0.354], [8.043, 2.755, 9.225], [1.235, 5.0, 11.263], [11.484, 4.383, 10.956], [5.648, 4.512, 6.154], [9.831, 8.069, 12.681], [10.742, 1.189, 2.041], [12.882, 12.07, 7.469], [1.449, 4.574, 6.657], [5.171, 3.275, 1.979], [4.977, 12.788, 2.469], [9.528, 1.107, 12.435], [1.43, 12.926, 11.671], [11.598, 9.132, 5.856], [13.634, 12.379, 1.271], [12.257, 0.953, 9.87], [3.08, 10.136, 2.693], [2.639, 11.522, 13.929], [13.238, 5.135, 7.127], [7.674, 1.377, 4.579], [4.011, 6.612, 9.37], [3.792, 1.367, 5.13], [3.859, 2.283, 9.203], [12.084, 8.498, 9.584], [0.783, 8.493, 3.377], [9.563, 6.166, 7.848]]}}, "run_times": ["melt and quench on a learned NEP in LAMMPS, and an anneal on PET-MAD-S 1.6, 6 runs (100 atoms): 721 to 1,173 s each on 4 vCPUs (AMD EPYC, Intel Xeon).", "r²SCAN+rVV10 relaxation in VASP, 6 runs (100 atoms): 494 to 1,760 s each on 16 vCPUs (AMD EPYC, Intel Xeon).", "r²SCAN response to a field in VASP, 4 runs (100 atoms): 1,304 to 3,728 s each on 16 vCPUs (AMD EPYC, Intel Xeon).", "r²SCAN+rVV10 force constants in VASP, 3 runs (100 atoms): 373 to 969 s each on 16 vCPUs (AMD EPYC, Intel Xeon).", "r²SCAN+rVV10 elastic constants in VASP, 6 runs (100 atoms): 627 to 1,784 s each on 16 vCPUs (AMD EPYC, Intel Xeon).", "HSE06 levels in VASP, 4 runs (100 atoms): 212 to 301 s each on 16 vCPUs (AMD EPYC).", "r²SCAN optical spectrum in VASP, 4 runs (100 atoms): 442 to 633 s each on 16 vCPUs (AMD EPYC, Intel Xeon).", "r²SCAN+rVV10 force constants in VASP, with no result: 342 s on 16 vCPUs (AMD EPYC)."]}